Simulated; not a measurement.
{"material": "CuZn(110) on VSi-ended V₃Si(001) (A15 structure)", "family": "metal films on silicides and a germanide", "design": {"metal": "CuZn(110)", "substrate": "V3Si(001):VSi"}, "interface": "CuZn(110) on VSi-ended V₃Si(001) (A15 structure)", "metal_structure": "caesium chloride", "model": "A clean film on a clean face, at 0 K. It is strained to a common cell with at least six of its atoms to a layer, and never to a smaller one or a multiple of that, even where the two lattices match, so it usually meets the face at many different sites. The work of adhesion is the work to part them, or twice the metal's surface energy if that is less. The contact angle follows from it by the Young–Dupré equation.", "method": "r²SCAN+rVV10 with PAW at 450 eV, in the DFT code. The learned potential PET-MAD searched for the face's reconstruction and the film's placing, and DFT relaxed the lowest that it found, with the ceramic's lower half held and the film's outer layers rigid. There is no dipole correction. Each material's crystal and surface energy, and an insulator's band edges, were calculated once beforehand, and aren't among this design's timed runs.", "check_against_measurements": {"summary": "No measurement of wetting was found for these crystals, so the values are unchecked. On insulating oxides and halides, the same method's changes were 0.73 J/m² off, against 0.84 for predicting none.", "properties": {}}, "warnings": ["This face's ending names its highest atoms, or an ionic crystal's highest cation, which needn't make up its whole outer plane.", "The film is perfectly ordered, and none of its elements is let gather at a face. Its contact angle is only formal."], "work_of_adhesion_J_per_m2": 3.23, "work_to_part_J_per_m2": 3.32, "work_to_part_before_sides_relax_J_per_m2": 3.64, "work_to_part_by_PET_MAD_J_per_m2": 2.75, "given_back_as_sides_relax_J_per_m2": {"film": 0.22, "ceramic": 0.09}, "contact_angle_degrees": 0, "metal_surface_energy_J_per_m2": 1.61, "ceramic_surface_energy_mean_of_both_faces_J_per_m2": 2.97, "first_layer_above_highest_ceramic_atom_angstrom": 2.08, "first_layer_to_nearest_ceramic_atom": {"Cu–V": {"least_angstrom": 2.51, "mean_angstrom": 2.6, "film_atoms": 11, "film_atoms_near_the_least": 11, "near_means_within_angstrom": 0.35}, "Cu–Si": {"least_angstrom": 2.36, "mean_angstrom": 2.87, "film_atoms": 11, "film_atoms_near_the_least": 6, "near_means_within_angstrom": 0.35}, "Zn–V": {"least_angstrom": 2.57, "mean_angstrom": 2.65, "film_atoms": 11, "film_atoms_near_the_least": 11, "near_means_within_angstrom": 0.35}, "Zn–Si": {"least_angstrom": 2.48, "mean_angstrom": 2.93, "film_atoms": 11, "film_atoms_near_the_least": 6, "near_means_within_angstrom": 0.35}}, "in_the_top_angstrom_of_a_cell_of_the_bare_face": "1 Si and 3 V", "area_angstrom2": 130.8, "film_principal_strains": [0.0274, -0.0313], "angle_as_laid_between_film_shortest_in_plane_bond_and_face_shortest_repeat_degrees": 9.5, "k_mesh": [3, 2, 1], "crystals": ["V₃Si is indexed in Pm-3n, with a = 4.668 Å, as DFT relaxed it. It started from the Crystallography Open Database's entry 2300555, which PET-MAD relaxed first.", "CuZn is indexed in Pm-3m, with a = 2.906 Å, as DFT relaxed it. It started from the Crystallography Open Database's entry 9008814, which PET-MAD relaxed first."], "structure_relaxed_by_PET_MAD": {"cell_angstrom": [[9.337, 0.0, 0.0], [0.0, 14.005, 0.0], [0.0, 0.0, 27.454]], "elements": ["V", "V", "V", "V", "V", "V", "V", "V", "V", "V", "V", "V", "Si", "Si", "Si", "Si", "Si", "Si", "V", "V", "V", "V", "V", "V", "V", "V", "V", "V", "V", "V", "V", "V", "V", "V", "V", "V", "Si", "Si", "Si", "Si", "Si", "Si", "V", "V", "V", "V", "V", "V", "V", "V", "V", "V", "V", "V", "V", "V", "V", "V", "V", "V", "Si", "Si", "Si", "Si", "Si", "Si", "V", "V", "V", "V", "V", "V", "V", "V", "V", "V", "V", "V", "V", "V", "V", "V", "V", "V", "Si", "Si", "Si", "Si", "Si", "Si", "V", "V", "V", "V", "V", "V", "Zn", "Zn", "Zn", "Zn", "Zn", "Zn", "Zn", "Zn", "Zn", "Zn", "Zn", "Cu", "Cu", "Cu", "Cu", "Cu", "Cu", "Cu", "Cu", "Cu", "Cu", "Cu", "Zn", "Zn", "Zn", "Zn", "Zn", "Zn", "Zn", "Zn", "Zn", "Zn", "Zn", "Cu", "Cu", "Cu", "Cu", "Cu", "Cu", "Cu", "Cu", "Cu", "Cu", "Cu", "Zn", "Zn", "Zn", "Zn", "Zn", "Zn", "Zn", "Zn", "Zn", "Zn", "Zn", "Cu", "Cu", "Cu", "Cu", "Cu", "Cu", "Cu", "Cu", "Cu", "Cu", "Cu", "Zn", "Zn", "Zn", "Zn", "Zn", "Zn", "Zn", "Zn", "Zn", "Zn", "Zn", "Cu", "Cu", "Cu", "Cu", "Cu", "Cu", "Cu", "Cu", "Cu", "Cu", "Cu"], "positions_angstrom": [[2.227, 10.486, 13.43], [2.341, 1.158, 13.585], [2.393, 5.855, 13.568], [6.913, 10.494, 13.474], [7.006, 1.183, 13.548], [7.064, 5.841, 13.54], [2.369, 12.843, 13.445], [2.45, 3.487, 13.55], [2.269, 8.202, 13.548], [7.024, 12.848, 13.472], [7.094, 3.472, 13.551], [6.94, 8.19, 13.504], [9.332, -0.019, 13.534], [9.423, 4.63, 13.464], [9.267, 9.356, 13.513], [4.675, -0.018, 13.495], [4.755, 4.678, 13.463], [4.604, 9.38, 13.563], [9.317, 11.668, 12.567], [9.366, 2.314, 12.487], [9.331, 6.996, 12.605], [4.659, 11.671, 12.568], [4.702, 2.33, 12.538], [4.666, 7.026, 12.595], [1.179, 0.006, 11.246], [1.203, 4.664, 11.227], [1.159, 9.329, 11.258], [5.856, 0.006, 11.241], [5.869, 4.666, 11.227], [5.824, 9.334, 11.278], [3.495, -0.006, 11.249], [3.507, 4.678, 11.265], [3.484, 9.33, 11.245], [8.168, -0.007, 11.253], [8.18, 4.671, 11.258], [8.144, 9.327, 11.228], [2.323, 11.67, 11.228], [2.357, 2.333, 11.281], [2.332, 7.001, 11.288], [6.993, 11.668, 11.248], [7.018, 2.337, 11.266], [7.002, 6.994, 11.272], [-0.01, 11.671, 10.123], [0.016, 2.333, 10.125], [0.004, 7.002, 10.14], [4.666, 11.672, 10.126], [4.681, 2.336, 10.131], [4.667, 7.004, 10.143], [2.334, 10.504, 8.934], [2.334, 1.167, 8.934], [2.334, 5.836, 8.934], [7.003, 10.504, 8.934], [7.003, 1.167, 8.934], [7.003, 5.836, 8.934], [2.334, 12.838, 8.934], [2.334, 3.501, 8.934], [2.334, 8.17, 8.934], [7.003, 12.838, 8.934], [7.003, 3.501, 8.934], [7.003, 8.17, 8.934], [0.0, 0.0, 8.934], [0.0, 4.668, 8.934], [0.0, 9.337, 8.934], [4.668, 0.0, 8.934], [4.668, 4.668, 8.934], [4.668, 9.337, 8.934], [9.337, 11.671, 7.685], [9.337, 2.334, 7.685], [9.337, 7.002, 7.685], [4.668, 11.671, 7.685], [4.668, 2.334, 7.685], [4.668, 7.002, 7.685], [1.12, 0.0, 6.643], [1.12, 4.669, 6.643], [1.12, 9.337, 6.643], [5.788, 0.0, 6.643], [5.788, 4.669, 6.643], [5.788, 9.337, 6.643], [3.548, 14.005, 6.643], [3.548, 4.668, 6.643], [3.548, 9.336, 6.643], [8.217, 14.005, 6.643], [8.217, 4.668, 6.643], [8.217, 9.336, 6.643], [2.334, 11.671, 6.595], [2.334, 2.334, 6.595], [2.334, 7.002, 6.595], [7.003, 11.671, 6.595], [7.003, 2.334, 6.595], [7.003, 7.002, 6.595], [0.0, 11.671, 5.5], [0.0, 2.334, 5.5], [0.0, 7.002, 5.5], [4.669, 11.671, 5.5], [4.669, 2.334, 5.5], [4.669, 7.002, 5.5], [8.877, 19.912, 15.561], [10.763, 9.552, 15.784], [8.199, 11.064, 15.646], [10.158, 14.554, 15.808], [11.287, 18.566, 15.878], [13.231, 22.199, 15.684], [12.536, 13.585, 15.8], [14.222, 16.89, 15.217], [6.35, 21.051, 15.812], [15.078, 12.036, 15.585], [7.404, 16.192, 15.913], [6.704, 18.596, 15.863], [8.494, 22.436, 15.59], [6.031, 9.522, 15.72], [7.879, 13.664, 15.738], [9.608, 16.793, 14.989], [11.07, 21.04, 15.829], [10.438, 12.025, 15.469], [11.992, 16.181, 15.918], [13.567, 19.639, 15.555], [12.88, 10.977, 15.504], [14.843, 14.516, 15.66], [8.323, 17.986, 17.703], [9.878, 21.969, 17.796], [7.414, 23.141, 17.802], [9.205, 12.925, 17.739], [10.75, 16.908, 17.859], [12.523, 20.508, 17.802], [11.69, 11.685, 17.741], [13.479, 15.44, 17.741], [14.959, 19.432, 17.855], [14.175, 10.454, 17.742], [6.616, 14.283, 17.861], [7.842, 20.542, 17.811], [9.523, 10.47, 17.77], [7.014, 11.72, 17.836], [8.793, 15.43, 17.789], [10.274, 19.499, 17.856], [12.1, 23.097, 17.85], [11.308, 14.32, 17.931], [13.015, 17.93, 17.638], [14.575, 21.985, 17.834], [13.874, 12.938, 17.762], [6.091, 16.936, 17.836], [9.038, 19.834, 19.899], [10.736, 9.649, 19.899], [8.19, 10.922, 19.899], [9.887, 14.742, 19.899], [11.585, 18.561, 19.899], [13.283, 22.381, 19.899], [12.434, 13.468, 19.899], [14.131, 17.288, 19.899], [6.492, 21.108, 19.899], [14.98, 12.195, 19.899], [7.341, 16.015, 19.899], [6.916, 18.561, 19.899], [8.614, 22.381, 19.899], [6.068, 9.649, 19.899], [7.765, 13.469, 19.899], [9.463, 17.288, 19.899], [11.16, 21.108, 19.899], [10.312, 12.195, 19.899], [12.009, 16.015, 19.899], [13.707, 19.835, 19.899], [12.858, 10.922, 19.899], [14.556, 14.742, 19.899], [8.19, 17.925, 21.954], [9.887, 21.744, 21.954], [7.341, 23.018, 21.954], [9.038, 12.832, 21.954], [10.736, 16.652, 21.954], [12.434, 20.471, 21.954], [11.585, 11.559, 21.954], [13.283, 15.378, 21.954], [14.98, 19.198, 21.954], [14.131, 10.286, 21.954], [6.492, 14.105, 21.954], [7.765, 20.471, 21.954], [9.463, 10.286, 21.954], [6.916, 11.559, 21.954], [8.614, 15.378, 21.954], [10.312, 19.198, 21.954], [12.009, 23.018, 21.954], [11.16, 14.105, 21.954], [12.858, 17.925, 21.954], [14.556, 21.744, 21.954], [13.707, 12.832, 21.954], [6.068, 16.652, 21.954]]}, "structure_relaxed_by_DFT": {"cell_angstrom": [[9.337, 0.0, 0.0], [0.0, 14.005, 0.0], [0.0, 0.0, 27.454]], "elements": ["V", "V", "V", "V", "V", "V", "V", "V", "V", "V", "V", "V", "Si", "Si", "Si", "Si", "Si", "Si", "V", "V", "V", "V", "V", "V", "V", "V", "V", "V", "V", "V", "V", "V", "V", "V", "V", "V", "Si", "Si", "Si", "Si", "Si", "Si", "V", "V", "V", "V", "V", "V", "V", "V", "V", "V", "V", "V", "V", "V", "V", "V", "V", "V", "Si", "Si", "Si", "Si", "Si", "Si", "V", "V", "V", "V", "V", "V", "V", "V", "V", "V", "V", "V", "V", "V", "V", "V", "V", "V", "Si", "Si", "Si", "Si", "Si", "Si", "V", "V", "V", "V", "V", "V", "Zn", "Zn", "Zn", "Zn", "Zn", "Zn", "Zn", "Zn", "Zn", "Zn", "Zn", "Cu", "Cu", "Cu", "Cu", "Cu", "Cu", "Cu", "Cu", "Cu", "Cu", "Cu", "Zn", "Zn", "Zn", "Zn", "Zn", "Zn", "Zn", "Zn", "Zn", "Zn", "Zn", "Cu", "Cu", "Cu", "Cu", "Cu", "Cu", "Cu", "Cu", "Cu", "Cu", "Cu", "Zn", "Zn", "Zn", "Zn", "Zn", "Zn", "Zn", "Zn", "Zn", "Zn", "Zn", "Cu", "Cu", "Cu", "Cu", "Cu", "Cu", "Cu", "Cu", "Cu", "Cu", "Cu", "Zn", "Zn", "Zn", "Zn", "Zn", "Zn", "Zn", "Zn", "Zn", "Zn", "Zn", "Cu", "Cu", "Cu", "Cu", "Cu", "Cu", "Cu", "Cu", "Cu", "Cu", "Cu"], "positions_angstrom": [[2.246, 10.517, 13.452], [2.332, 1.17, 13.567], [2.331, 5.881, 13.569], [6.925, 10.504, 13.473], [7.012, 1.182, 13.535], [6.984, 5.844, 13.545], [2.341, 12.824, 13.469], [2.414, 3.478, 13.548], [2.285, 8.199, 13.54], [7.021, 12.83, 13.485], [7.067, 3.467, 13.554], [6.967, 8.164, 13.524], [9.325, -0.03, 13.491], [9.381, 4.63, 13.419], [9.271, 9.354, 13.473], [4.671, -0.028, 13.471], [4.696, 4.664, 13.399], [4.616, 9.378, 13.511], [9.307, 11.663, 12.567], [9.366, 2.312, 12.5], [9.324, 6.992, 12.596], [4.64, 11.668, 12.561], [4.699, 2.322, 12.547], [4.648, 7.022, 12.595], [1.172, 0.009, 11.231], [1.182, 4.663, 11.225], [1.146, 9.333, 11.256], [5.842, 0.011, 11.225], [5.848, 4.661, 11.221], [5.816, 9.332, 11.268], [3.496, -0.007, 11.243], [3.495, 4.685, 11.234], [3.476, 9.333, 11.221], [8.164, -0.007, 11.244], [8.171, 4.679, 11.243], [8.138, 9.325, 11.213], [2.319, 11.671, 11.211], [2.35, 2.336, 11.263], [2.322, 7.003, 11.263], [6.986, 11.67, 11.226], [7.014, 2.339, 11.252], [6.992, 6.994, 11.254], [-0.014, 11.669, 10.1], [0.011, 2.336, 10.105], [-0.006, 7.002, 10.112], [4.66, 11.673, 10.101], [4.675, 2.336, 10.109], [4.661, 7.0, 10.114], [2.334, 10.504, 8.934], [2.334, 1.167, 8.934], [2.334, 5.836, 8.934], [7.003, 10.504, 8.934], [7.003, 1.167, 8.934], [7.003, 5.836, 8.934], [2.334, 12.838, 8.934], [2.334, 3.501, 8.934], [2.334, 8.17, 8.934], [7.003, 12.838, 8.934], [7.003, 3.501, 8.934], [7.003, 8.17, 8.934], [0.0, 0.0, 8.934], [0.0, 4.668, 8.934], [0.0, 9.337, 8.934], [4.668, 0.0, 8.934], [4.668, 4.668, 8.934], [4.668, 9.337, 8.934], [9.337, 11.671, 7.685], [9.337, 2.334, 7.685], [9.337, 7.002, 7.685], [4.668, 11.671, 7.685], [4.668, 2.334, 7.685], [4.668, 7.002, 7.685], [1.12, 0.0, 6.643], [1.12, 4.669, 6.643], [1.12, 9.337, 6.643], [5.788, 0.0, 6.643], [5.788, 4.669, 6.643], [5.788, 9.337, 6.643], [3.548, 14.005, 6.643], [3.548, 4.668, 6.643], [3.548, 9.336, 6.643], [8.217, 14.005, 6.643], [8.217, 4.668, 6.643], [8.217, 9.336, 6.643], [2.334, 11.671, 6.595], [2.334, 2.334, 6.595], [2.334, 7.002, 6.595], [7.003, 11.671, 6.595], [7.003, 2.334, 6.595], [7.003, 7.002, 6.595], [0.0, 11.671, 5.5], [0.0, 2.334, 5.5], [0.0, 7.002, 5.5], [4.669, 11.671, 5.5], [4.669, 2.334, 5.5], [4.669, 7.002, 5.5], [8.935, 20.013, 15.466], [10.782, 9.562, 15.761], [8.212, 11.099, 15.612], [10.151, 14.575, 15.751], [11.362, 18.596, 15.863], [13.274, 22.209, 15.637], [12.545, 13.596, 15.785], [14.217, 16.983, 15.283], [6.42, 21.07, 15.837], [15.073, 12.067, 15.597], [7.397, 16.179, 15.895], [6.806, 18.615, 15.854], [8.509, 22.513, 15.609], [6.052, 9.545, 15.697], [7.871, 13.671, 15.727], [9.59, 16.871, 15.038], [11.132, 21.064, 15.847], [10.466, 12.046, 15.557], [11.989, 16.184, 15.885], [13.654, 19.669, 15.5], [12.907, 10.951, 15.54], [14.83, 14.559, 15.629], [8.323, 17.962, 17.696], [9.88, 21.973, 17.764], [7.408, 23.132, 17.78], [9.199, 12.92, 17.703], [10.744, 16.907, 17.805], [12.539, 20.479, 17.769], [11.697, 11.67, 17.724], [13.464, 15.424, 17.705], [14.97, 19.423, 17.807], [14.189, 10.441, 17.721], [6.607, 14.29, 17.823], [7.866, 20.516, 17.767], [9.512, 10.463, 17.712], [7.014, 11.724, 17.793], [8.791, 15.42, 17.752], [10.27, 19.494, 17.805], [12.115, 23.072, 17.797], [11.291, 14.314, 17.885], [13.02, 17.925, 17.614], [14.574, 21.97, 17.799], [13.877, 12.924, 17.725], [6.07, 16.923, 17.779], [9.043, 19.829, 19.851], [10.74, 9.643, 19.851], [8.194, 10.917, 19.851], [9.892, 14.736, 19.851], [11.589, 18.556, 19.851], [13.287, 22.375, 19.851], [12.438, 13.463, 19.851], [14.136, 17.283, 19.851], [6.496, 21.102, 19.851], [14.984, 12.19, 19.851], [7.345, 16.009, 19.851], [6.921, 18.556, 19.851], [8.618, 22.376, 19.851], [6.072, 9.643, 19.851], [7.77, 13.463, 19.851], [9.467, 17.283, 19.851], [11.165, 21.102, 19.851], [10.316, 12.19, 19.851], [12.014, 16.01, 19.851], [13.711, 19.829, 19.851], [12.862, 10.917, 19.851], [14.56, 14.736, 19.851], [8.194, 17.919, 21.906], [9.892, 21.739, 21.906], [7.345, 23.012, 21.906], [9.043, 12.826, 21.906], [10.74, 16.646, 21.906], [12.438, 20.466, 21.906], [11.589, 11.553, 21.906], [13.287, 15.373, 21.906], [14.984, 19.192, 21.906], [14.136, 10.28, 21.906], [6.496, 14.1, 21.906], [7.77, 20.466, 21.906], [9.467, 10.28, 21.906], [6.921, 11.553, 21.906], [8.618, 15.373, 21.906], [10.316, 19.192, 21.906], [12.014, 23.012, 21.906], [11.165, 14.1, 21.906], [12.862, 17.919, 21.906], [14.56, 21.739, 21.906], [13.711, 12.826, 21.906], [6.072, 16.646, 21.906]]}, "work_of_adhesion_is_capped": "The calculated work to part is larger than the metal's own work of cohesion, so the work of adhesion is the latter. The work to part is the interface's, and a margin of under about 0.1 J/m² doesn't settle which would break first.", "run_times": ["search of a film's placings with PET-MAD (184 atoms): 222 s on 16 vCPUs (AMD EPYC).", "r²SCAN+rVV10 relaxation of a slab, 5 runs (88 to 184 atoms): 115 to 804 s each on 16 vCPUs (AMD EPYC, Intel Xeon)."]}